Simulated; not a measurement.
{"material": "W(110) on Si-ended Mo₅Si₃(110) (W₅Si₃ structure)", "family": "metal films on silicides and a germanide", "design": {"metal": "W(110)", "substrate": "Mo5Si3(110):Si"}, "interface": "W(110) on Si-ended Mo₅Si₃(110) (W₅Si₃ structure)", "metal_structure": "bcc", "model": "A clean film on a clean face, at 0 K. It is strained to a common cell with at least six of its atoms to a layer, and never to a smaller one or a multiple of that, even where the two lattices match, so it usually meets the face at many different sites. The work of adhesion is the work to part them, or twice the metal's surface energy if that is less. The contact angle follows from it by the Young–Dupré equation.", "method": "r²SCAN+rVV10 with PAW at 450 eV, in the DFT code. The learned potential PET-MAD searched for the face's reconstruction and the film's placing, and DFT relaxed the lowest that it found, with the ceramic's lower half held and the film's outer layers rigid. There is no dipole correction. Each material's crystal and surface energy, and an insulator's band edges, were calculated once beforehand, and aren't among this design's timed runs.", "check_against_measurements": {"summary": "No measurement of wetting was found for these crystals, so the values are unchecked. On insulating oxides and halides, the same method's changes were 0.73 J/m² off, against 0.84 for predicting none.", "properties": {}}, "warnings": ["This face's ending names its highest atoms, or an ionic crystal's highest cation, which needn't make up its whole outer plane."], "work_of_adhesion_J_per_m2": 4.38, "work_to_part_J_per_m2": 4.38, "work_to_part_before_sides_relax_J_per_m2": 4.94, "work_to_part_by_PET_MAD_J_per_m2": 3.68, "given_back_as_sides_relax_J_per_m2": {"film": 0.27, "ceramic": 0.28}, "contact_angle_degrees": 83, "metal_surface_energy_J_per_m2": 3.91, "ceramic_surface_energy_mean_of_both_faces_J_per_m2": 2.82, "first_layer_above_highest_ceramic_atom_angstrom": 1.87, "first_layer_to_nearest_ceramic_atom": {"W–Mo": {"least_angstrom": 2.74, "mean_angstrom": 3.13, "film_atoms": 14, "film_atoms_near_the_least": 8, "near_means_within_angstrom": 0.35}, "W–Si": {"least_angstrom": 2.43, "mean_angstrom": 2.58, "film_atoms": 14, "film_atoms_near_the_least": 14, "near_means_within_angstrom": 0.35}}, "in_the_top_angstrom_of_a_cell_of_the_bare_face": "3 Si", "area_angstrom2": 99.7, "film_principal_strains": [0.0578, -0.047], "angle_as_laid_between_film_shortest_in_plane_bond_and_face_shortest_repeat_degrees": 10.5, "k_mesh": [3, 3, 1], "crystals": ["Mo₅Si₃ is indexed in I4/mcm, with a = 9.626 Å, c = 4.884 Å, as DFT relaxed it. It started from the Crystallography Open Database's entry 1537674, which PET-MAD relaxed first."], "structure_relaxed_by_PET_MAD": {"cell_angstrom": [[3.933, -9.194, 0.0], [8.88, 4.597, 0.0], [0.0, 0.0, 32.098]], "elements": ["Mo", "Mo", "Mo", "Mo", "Mo", "Mo", "Si", "Si", "Si", "Mo", "Mo", "Mo", "Mo", "Mo", "Mo", "Mo", "Mo", "Mo", "Mo", "Mo", "Mo", "Si", "Si", "Si", "Si", "Si", "Si", "Mo", "Mo", "Mo", "Mo", "Mo", "Mo", "Si", "Si", "Si", "Mo", "Mo", "Mo", "Mo", "Mo", "Mo", "Si", "Si", "Si", "Si", "Si", "Si", "Mo", "Mo", "Mo", "Mo", "Mo", "Mo", "Si", "Si", "Si", "Mo", "Mo", "Mo", "Mo", "Mo", "Mo", "Mo", "Mo", "Mo", "Mo", "Mo", "Mo", "Si", "Si", "Si", "Si", "Si", "Si", "Mo", "Mo", "Mo", "Mo", "Mo", "Mo", "Si", "Si", "Si", "Mo", "Mo", "Mo", "Mo", "Mo", "Mo", "Si", "Si", "Si", "Si", "Si", "Si", "W", "W", "W", "W", "W", "W", "W", "W", "W", "W", "W", "W", "W", "W", "W", "W", "W", "W", "W", "W", "W", "W", "W", "W", "W", "W", "W", "W", "W", "W", "W", "W", "W", "W", "W", "W", "W", "W", "W", "W", "W", "W", "W", "W", "W", "W", "W", "W", "W", "W", "W", "W", "W", "W", "W", "W"], "positions_angstrom": [[4.371, -1.568, 5.73], [6.02, 3.029, 5.73], [2.722, -6.165, 5.73], [2.036, -0.731, 5.73], [7.618, -5.328, 5.73], [9.267, -0.731, 5.73], [2.379, -3.448, 5.5], [4.028, 1.149, 5.5], [9.61, -3.448, 5.5], [9.011, 1.956, 6.611], [5.713, -7.238, 6.611], [7.362, -2.641, 6.611], [4.628, -4.255, 6.611], [6.277, 0.342, 6.611], [11.859, -4.255, 6.611], [2.786, -2.312, 7.953], [4.435, 2.285, 7.953], [10.018, -2.312, 7.953], [1.972, -4.584, 7.953], [3.62, 0.013, 7.953], [9.203, -4.584, 7.953], [5.357, -1.922, 7.956], [7.006, 2.675, 7.956], [3.708, -6.519, 7.956], [1.05, -0.377, 7.956], [6.633, -4.974, 7.956], [8.282, -0.377, 7.956], [4.641, -4.259, 9.276], [6.29, 0.338, 9.276], [11.872, -4.259, 9.276], [8.998, 1.96, 9.277], [5.7, -7.233, 9.277], [7.349, -2.636, 9.277], [2.379, -3.448, 10.231], [4.028, 1.149, 10.231], [9.611, -3.448, 10.231], [1.915, -0.687, 10.335], [7.498, -5.284, 10.335], [9.147, -0.687, 10.335], [4.492, -1.611, 10.335], [6.141, 2.986, 10.335], [2.843, -6.208, 10.335], [5.995, -3.448, 11.35], [7.644, 1.149, 11.35], [4.346, -8.044, 11.35], [6.819, -1.149, 11.35], [8.468, 3.448, 11.35], [5.17, -5.746, 11.35], [3.651, -3.898, 12.387], [5.292, 0.684, 12.379], [10.882, -3.902, 12.352], [9.993, 1.605, 12.37], [6.696, -7.593, 12.385], [8.332, -2.996, 12.367], [3.209, -1.156, 12.503], [8.772, -5.77, 12.486], [10.44, -1.132, 12.481], [0.962, -0.34, 13.386], [6.52, -4.939, 13.399], [8.168, -0.341, 13.382], [5.46, -1.97, 13.405], [7.112, 2.626, 13.371], [3.825, -6.545, 13.383], [10.836, 0.0, 14.843], [3.598, -0.009, 14.862], [9.212, -4.616, 14.779], [2.789, -2.293, 14.856], [8.39, -6.905, 14.857], [10.012, -2.29, 14.768], [4.529, -4.219, 14.815], [6.15, 0.343, 14.785], [11.78, -4.216, 14.704], [9.13, 1.925, 14.767], [5.818, -7.267, 14.802], [7.455, -2.696, 14.784], [5.39, -1.978, 16.122], [7.08, 2.624, 15.993], [3.743, -6.502, 16.054], [0.973, -0.322, 16.098], [6.621, -4.976, 16.094], [8.21, -0.376, 16.025], [3.158, -1.143, 17.43], [8.898, -5.747, 17.391], [10.368, -1.164, 17.332], [9.959, 1.68, 17.266], [6.793, -7.57, 17.291], [8.421, -3.1, 17.24], [3.504, -3.875, 17.311], [5.26, 0.618, 17.287], [10.874, -3.851, 17.042], [6.938, -1.259, 18.018], [8.299, 3.557, 18.012], [5.14, -5.725, 17.977], [5.966, -3.507, 18.005], [7.615, 1.127, 17.964], [4.344, -7.973, 18.009], [6.709, 0.091, 20.048], [8.472, -2.273, 19.868], [9.939, -0.016, 19.788], [11.272, 2.289, 19.792], [10.241, -4.581, 19.66], [11.589, -2.221, 19.726], [13.06, 0.068, 19.957], [14.23, 2.422, 19.986], [12.17, -6.951, 20.079], [13.432, -4.675, 20.102], [14.722, -2.399, 19.982], [7.278, -4.674, 19.81], [16.463, -4.574, 19.821], [8.935, -6.901, 19.811], [5.202, 0.032, 22.175], [6.991, -2.296, 22.109], [8.357, -0.017, 22.161], [9.719, 2.263, 22.19], [8.751, -4.59, 22.062], [10.106, -2.313, 22.042], [11.427, 0.003, 22.089], [12.765, 2.311, 22.144], [10.487, -6.866, 22.158], [11.822, -4.583, 22.116], [13.16, -2.283, 22.124], [14.557, -0.006, 22.121], [14.964, -4.61, 22.174], [16.3, -2.296, 22.124], [6.783, 0.002, 24.362], [8.541, -2.296, 24.362], [9.882, 0.002, 24.362], [11.223, 2.301, 24.362], [10.299, -4.594, 24.362], [11.64, -2.296, 24.362], [12.981, 0.002, 24.362], [14.322, 2.301, 24.362], [12.057, -6.893, 24.362], [13.398, -4.594, 24.362], [14.739, -2.296, 24.362], [7.2, -4.594, 24.362], [16.498, -4.594, 24.362], [8.958, -6.893, 24.362], [5.233, 0.002, 26.598], [6.991, -2.296, 26.598], [8.332, 0.002, 26.598], [9.673, 2.301, 26.598], [8.75, -4.594, 26.598], [10.09, -2.296, 26.598], [11.432, 0.002, 26.598], [12.773, 2.301, 26.598], [10.508, -6.893, 26.598], [11.849, -4.594, 26.598], [13.19, -2.296, 26.598], [14.531, 0.002, 26.598], [14.948, -4.594, 26.598], [16.289, -2.296, 26.598]]}, "structure_relaxed_by_DFT": {"cell_angstrom": [[3.933, -9.194, 0.0], [8.88, 4.597, 0.0], [0.0, 0.0, 32.098]], "elements": ["Mo", "Mo", "Mo", "Mo", "Mo", "Mo", "Si", "Si", "Si", "Mo", "Mo", "Mo", "Mo", "Mo", "Mo", "Mo", "Mo", "Mo", "Mo", "Mo", "Mo", "Si", "Si", "Si", "Si", "Si", "Si", "Mo", "Mo", "Mo", "Mo", "Mo", "Mo", "Si", "Si", "Si", "Mo", "Mo", "Mo", "Mo", "Mo", "Mo", "Si", "Si", "Si", "Si", "Si", "Si", "Mo", "Mo", "Mo", "Mo", "Mo", "Mo", "Si", "Si", "Si", "Mo", "Mo", "Mo", "Mo", "Mo", "Mo", "Mo", "Mo", "Mo", "Mo", "Mo", "Mo", "Si", "Si", "Si", "Si", "Si", "Si", "Mo", "Mo", "Mo", "Mo", "Mo", "Mo", "Si", "Si", "Si", "Mo", "Mo", "Mo", "Mo", "Mo", "Mo", "Si", "Si", "Si", "Si", "Si", "Si", "W", "W", "W", "W", "W", "W", "W", "W", "W", "W", "W", "W", "W", "W", "W", "W", "W", "W", "W", "W", "W", "W", "W", "W", "W", "W", "W", "W", "W", "W", "W", "W", "W", "W", "W", "W", "W", "W", "W", "W", "W", "W", "W", "W", "W", "W", "W", "W", "W", "W", "W", "W", "W", "W", "W", "W"], "positions_angstrom": [[4.371, -1.568, 5.73], [6.02, 3.029, 5.73], [2.722, -6.165, 5.73], [2.036, -0.731, 5.73], [7.618, -5.328, 5.73], [9.267, -0.731, 5.73], [2.379, -3.448, 5.5], [4.028, 1.149, 5.5], [9.61, -3.448, 5.5], [9.011, 1.956, 6.611], [5.713, -7.238, 6.611], [7.362, -2.641, 6.611], [4.628, -4.255, 6.611], [6.277, 0.342, 6.611], [11.859, -4.255, 6.611], [2.786, -2.312, 7.953], [4.435, 2.285, 7.953], [10.018, -2.312, 7.953], [1.972, -4.584, 7.953], [3.62, 0.013, 7.953], [9.203, -4.584, 7.953], [5.357, -1.922, 7.956], [7.006, 2.675, 7.956], [3.708, -6.519, 7.956], [1.05, -0.377, 7.956], [6.633, -4.974, 7.956], [8.282, -0.377, 7.956], [4.641, -4.259, 9.276], [6.29, 0.338, 9.276], [11.872, -4.259, 9.276], [8.998, 1.96, 9.277], [5.7, -7.233, 9.277], [7.349, -2.636, 9.277], [2.379, -3.448, 10.231], [4.028, 1.149, 10.231], [9.611, -3.448, 10.231], [1.915, -0.687, 10.335], [7.498, -5.284, 10.335], [9.147, -0.687, 10.335], [4.492, -1.611, 10.335], [6.141, 2.986, 10.335], [2.843, -6.208, 10.335], [5.995, -3.448, 11.35], [7.644, 1.149, 11.35], [4.346, -8.044, 11.35], [6.819, -1.149, 11.35], [8.468, 3.448, 11.35], [5.17, -5.746, 11.35], [3.656, -3.9, 12.374], [5.299, 0.681, 12.363], [10.887, -3.903, 12.34], [9.983, 1.61, 12.358], [6.683, -7.59, 12.374], [8.321, -2.993, 12.354], [3.208, -1.152, 12.505], [8.773, -5.763, 12.482], [10.439, -1.132, 12.482], [0.953, -0.342, 13.374], [6.516, -4.938, 13.38], [8.164, -0.335, 13.357], [5.46, -1.967, 13.388], [7.111, 2.629, 13.347], [3.822, -6.547, 13.37], [10.827, -0.007, 14.818], [3.596, -0.018, 14.843], [9.198, -4.622, 14.763], [2.786, -2.284, 14.839], [8.388, -6.897, 14.818], [10.012, -2.282, 14.751], [4.517, -4.206, 14.784], [6.141, 0.346, 14.756], [11.764, -4.212, 14.688], [9.135, 1.924, 14.739], [5.82, -7.276, 14.776], [7.454, -2.698, 14.757], [5.388, -1.983, 16.108], [7.078, 2.632, 15.954], [3.731, -6.493, 16.019], [0.972, -0.314, 16.072], [6.614, -4.98, 16.047], [8.203, -0.391, 15.992], [3.146, -1.138, 17.392], [8.898, -5.763, 17.357], [10.333, -1.165, 17.342], [9.949, 1.647, 17.212], [6.833, -7.561, 17.258], [8.431, -3.12, 17.204], [3.454, -3.887, 17.278], [5.26, 0.62, 17.24], [10.864, -3.832, 17.015], [6.957, -1.258, 17.968], [8.28, 3.551, 17.969], [5.135, -5.725, 17.915], [5.953, -3.52, 17.951], [7.611, 1.128, 17.915], [4.355, -7.956, 17.951], [6.722, 0.089, 19.996], [8.542, -2.25, 19.8], [9.968, -0.001, 19.76], [11.288, 2.304, 19.753], [10.268, -4.562, 19.614], [11.63, -2.231, 19.716], [13.062, 0.066, 19.904], [14.286, 2.401, 19.951], [12.187, -6.939, 20.028], [13.457, -4.65, 20.025], [14.77, -2.365, 19.926], [7.281, -4.635, 19.789], [16.5, -4.575, 19.767], [8.959, -6.881, 19.768], [5.228, 0.036, 22.114], [7.022, -2.28, 22.057], [8.385, -0.003, 22.094], [9.743, 2.283, 22.121], [8.778, -4.578, 22.008], [10.131, -2.3, 22.001], [11.452, 0.014, 22.04], [12.789, 2.315, 22.074], [10.513, -6.859, 22.087], [11.852, -4.578, 22.054], [13.191, -2.27, 22.064], [14.579, -0.006, 22.071], [14.994, -4.592, 22.098], [16.331, -2.289, 22.063], [6.81, 0.012, 24.299], [8.568, -2.287, 24.299], [9.91, 0.012, 24.299], [11.25, 2.31, 24.299], [10.327, -4.585, 24.299], [11.668, -2.287, 24.299], [13.009, 0.012, 24.299], [14.35, 2.31, 24.299], [12.085, -6.884, 24.299], [13.426, -4.585, 24.299], [14.767, -2.287, 24.299], [7.227, -4.585, 24.299], [16.525, -4.585, 24.299], [8.986, -6.884, 24.299], [5.261, 0.012, 26.534], [7.019, -2.287, 26.534], [8.36, 0.012, 26.534], [9.701, 2.31, 26.534], [8.777, -4.585, 26.534], [10.118, -2.287, 26.534], [11.459, 0.012, 26.534], [12.8, 2.31, 26.534], [10.535, -6.884, 26.534], [11.876, -4.585, 26.534], [13.217, -2.287, 26.534], [14.558, 0.012, 26.534], [14.975, -4.585, 26.534], [16.316, -2.287, 26.534]]}, "run_times": ["search of a film's placings with PET-MAD (152 atoms): 96 s on 16 vCPUs (AMD EPYC).", "r²SCAN+rVV10 relaxation of a slab, 5 runs (56 to 152 atoms): 59 to 607 s each on 16 vCPUs (AMD EPYC, Intel Xeon)."]}